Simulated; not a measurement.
{"formula": "C4H6N4O3S2", "space_group": "P-1", "property": "Bader charges", "method": {"name": "r²SCAN+rVV10, with Bader's analysis of the density", "program": "our DFT code", "known_error": "In our tests on over 100 crystals, our DFT code's and VASP's mean charges of an element differed by 0.01 e in the median, and by about 0.3 e at most, in perchlorates, where our DFT code's match a calculation with all the electrons."}, "notes": ["Sites are numbered by element in the order of the structure's list, and are given only where an element's atoms differ by 0.05 e or more.", "A Bader charge is not an oxidation state: in a salt it's usually smaller, and in an alloy it also counts how the atoms share the space.", "Our own script averages the atoms' charges, and gives any maximum of the density on a bond between two like atoms of a non-metal or metalloid to those atoms.", "The remaining notes are on the crystal's structure and ground state.", "In a crystal of molecules, the gap in r²SCAN+rVV10 was typically 35 to 45% narrower than by G₀W₀ in our tests."], "values": {"mean_charges_e": {"C": 0.68, "H": 0.3, "O": -1.33, "N": -1.08, "S": 1.9}, "charges_of_unlike_sites_e": {"C1": 0.32, "C2": 0.98, "C3": 1.48, "C4": -0.06, "H1": 0.5, "H2": 0.5, "H3": 0.07, "H4": 0.1, "H5": 0.53, "H6": 0.09, "O1": -1.23, "O2": -1.38, "O3": -1.38, "N1": -1.47, "N2": -0.71, "N3": -0.75, "N4": -1.38, "S1": 0.46, "S2": 3.33}, "mean_basin_volumes_Å3": {"C": 7.8, "H": 4.1, "O": 17.9, "N": 14.3, "S": 14.2}}, "structure": {"cell": {"a": 5.224, "b": 8.763, "c": 9.163, "alpha": 103.42, "beta": 99.73, "gamma": 99.81}, "sites": [["C", "2i", 0.0789, 0.1637, 0.3272], ["C", "2i", 0.1702, 0.822, 0.4817], ["C", "2i", 0.231, 0.6614, 0.2439], ["C", "2i", 0.4132, 0.6544, 0.1347], ["H", "2i", 0.0485, 0.3573, 0.1104], ["H", "2i", 0.0555, 0.8394, 0.0043], ["H", "2i", 0.3067, 0.5804, 0.0209], ["H", "2i", 0.429, 0.4034, 0.8247], ["H", "2i", 0.4633, 0.8867, 0.3726], ["H", "2i", 0.5076, 0.7736, 0.1298], ["O", "2i", 0.0366, 0.5542, 0.2333], ["O", "2i", 0.3136, 0.0352, 0.1191], ["O", "2i", 0.4988, 0.3201, 0.274], ["N", "2i", 0.0984, 0.2506, 0.064], ["N", "2i", 0.1074, 0.9646, 0.7021], ["N", "2i", 0.2509, 0.9575, 0.5925], ["N", "2i", 0.2984, 0.7962, 0.3641], ["S", "2i", 0.0969, 0.3091, 0.4954], ["S", "2i", 0.2757, 0.1912, 0.1918]], "relaxed_in": "r²SCAN+rVV10", "starting_structure": "a measured one from the Crystallography Open Database"}, "ground_state": {"method": "r²SCAN+rVV10", "program": "our DFT code", "energy_above_hull_meV_per_atom": 236, "magnetic_order": "none"}, "run_times": {"this_property": ["Our DFT code, r²SCAN+rVV10 single point with Bader charges (38 atoms, 112 k-points): 57 s on 16 vCPUs (Intel Xeon)."]}}